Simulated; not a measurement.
{"formula": "Pd8In2As", "space_group": "P4/mmm", "property": "optical response and colour of a metal", "method": {"name": "r²SCAN", "program": "dft", "known_error": "In our tests on 21 metals, its reflectance near 633 nm missed the measured one by 4 percentage points in the median, but by 19 to 28 in copper, TiN and AuAl₂, and in an earlier test by 38 in VN."}, "notes": ["The spectrum is that of independent particles, without local fields or spin–orbit coupling. The free electrons' damping isn't calculated, but taken as 0.1 eV. The transitions between bands are smeared by 0.1 eV, and their lifetimes, which would smooth peaks and dips, are left out.", "A reflectance is a flat surface's at normal incidence, and the colour is that of its mirror reflection in daylight. They and ε are means over polarisations. The film is free-standing and has that mean ε, and the sunlight is AM1.5G. The sphere is far smaller than the wavelength, and a value for a range is a mean over photon energy.", "The lowest plasmon is taken as the first energy at which ε₁ rises through zero with an ε₂ under 2, or under 5 if that zero is sharp."], "values": {"unscreened_plasma_energy_of_free_electrons_eV": 3.91, "least_unscreened_plasma_energy_over_polarisations_eV": 3.41, "polarisation_of_plasmon_and_onset": "across c", "lowest_plasmon_eV": null, "interband_onset_eV": null, "reflectance_percent": {"450 nm": 56, "550 nm": 65, "633 nm": 67, "650 nm": 67}, "permittivity_at_633_nm": {"ε1": -12, "ε2": 24}, "interband_ε2": {"0.5 eV": 32, "0.75 eV": 34, "1 eV": 50, "1.25 eV": 54, "1.5 eV": 37, "2 eV": 23, "3 eV": 11, "5 eV": 5.3}, "plasmonic_quality_−ε1/ε2_at_633_nm": 0.48, "colour_CIELAB": {"L*": 84, "a*": 0, "b*": 7, "C*": 7}, "sunlight_absorbed_by_an_opaque_piece_percent": 36, "daylight_through_a_10_nm_film_percent": 22, "width_of_hyperbolic_range_eV": 0.0, "absorption_of_a_small_sphere_in_water_um2_per_um3": {"400 to 700 nm": 17, "700 to 1350 nm": 3.3}, "mean_interband_ε2_from_800_to_2500_nm": 42}, "structure": {"cell": {"a": 4.013, "c": 10.988}, "sites": [["Pd", "2e", 0, 0.5, 0.5], ["Pd", "2g", 0, 0, 0.3192], ["Pd", "4i", 0, 0.5, 0.1351], ["In", "2h", 0.5, 0.5, 0.3197], ["As", "1a", 0, 0, 0]], "relaxed_in": "r²SCAN", "starting_structure": "a calculated one, made by putting other elements into a structure from the Materials Project or the Crystallography Open Database and relaxing it with the learned potential PET-OMat"}, "ground_state": {"method": "r²SCAN", "program": "dft", "energy_above_hull_meV_per_atom": 5, "magnetic_order": "none"}, "notes_on_the_results": {"notes": ["The free electrons' plasma energy is 3.91 eV (4.1 across c and 3.4 along c). The plasmon is given for light polarised across c, where the crystal conducts best. That polarisation's ε₁ first rises through zero at 0.64 eV, but with an ε₂ of 30 that is too damped to count as a plasmon. That polarisation has no plasmon up to 24 eV.", "Up to 8 eV, the mean ε₂ of the transitions between bands has a local peak of 58 at 1.2 eV. For light polarised across c, the ε₂ of the transitions between bands is already over 1 at 0.3 eV, the lowest energy that is looked at, so no onset is given.", "At 633 nm, depending on the polarisation, it reflects 68% across c and 65% along c, a contrast of 3 points.", "The absorption of a small sphere of it in water has no strong, clear peak between 0.5 and 5 eV, but rises to 78 μm² per μm³ by 5 eV. The sphere's plasmon needs ε₁ near −3.5 and a small ε₂.", "From 7.67 eV to 8 eV, the highest that is looked at, ε₁ is negative for one polarisation and positive for another, and that is the widest of several such stretches. But to count as hyperbolic it has to be larger in size than ε₂ in both, and no such range is 0.05 eV wide. Within that stretch it comes nearest at 7.99 eV, where ε is 0.19 + 3.3i across c and −0.31 + 3.7i along c."]}, "run_times": {"this_property": ["r²SCAN single point with independent-particle optics (11 atoms, 324 k-points, 162-point k-mesh for the optics, 187 bands, k·p interpolation between the k-points): 3.4 min on 4 vCPUs (Intel Xeon)."]}}